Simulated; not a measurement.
{"formula": "Tl2PbInBr6", "space_group": "R3", "property": "effective masses", "method": {"name": "r²SCAN+rVV10 without spin–orbit coupling or phonons, as the bare bands' conductivity masses, averaged over each edge's carriers at 300 K", "program": "The DFT code and BoltzTraP2 26.3.1", "known_error": "Our tests don't cover masses that fail their checks, or that are from a gap under 0.1 eV."}, "notes": ["Carrier masses, by BoltzTraP2 on the DFT code's bands in r²SCAN+rVV10 without spin–orbit coupling, whose gap is 0.06 eV. They are averaged over the carriers in all of a band edge's valleys at 300 K, with one relaxation time, and over magnetic domains. The figures in these notes are only a guide, and aren't given as values.", "The remaining notes are on the crystal's structure and ground state.", "Without spin–orbit coupling, the gap in r²SCAN+rVV10 of a compound of Pb, Bi or Po can be far wider than the real one, as it is in PbTe and Bi₂Te₃.", "r²SCAN+rVV10 can choose the wrong magnetic order, or give one to a crystal that really has none."], "caution": "Some of these results are doubtful; see the notes after them.", "structure": {"cell": {"a": 7.94, "c": 19.695}, "sites": [["Tl", "3a", 0, 0, 0], ["Tl", "3a", 0, 0, 0.4998], ["Pb", "3a", 0, 0, 0.2166], ["In", "3a", 0, 0, 0.7162], ["Br", "9b", 0.0743, 0.3333, 0.792], ["Br", "9b", 0.0826, 0.73, 0.295]], "relaxed_in": "r²SCAN+rVV10", "starting_structure": "a calculated one from the Alexandria database"}, "values": {"electron_mass_mₑ": null, "hole_mass_mₑ": null}, "ground_state": {"method": "r²SCAN+rVV10", "program": "dft", "energy_above_hull_meV_per_atom": 100, "magnetic_order": "antiferromagnetic"}, "notes_on_the_results": {"notes": ["Electrons: 0.62 mₑ in the ab plane and 0.80 along c, with a harmonic mean of 0.67. Their density-of-states mass, with all bands and valleys, is 1.70 mₑ. At the edge's own wavevector, the next band of its spin lies 2.11 eV higher. Among the states within 0.1 eV of the edge, that vertical distance falls to about 1.81 eV.", "Holes: 0.41 mₑ in the ab plane and 0.68 along c, with a harmonic mean of 0.48. Their density-of-states mass, with all bands and valleys, is 1.34 mₑ. At the edge's own wavevector, the next band of its spin lies 2.19 eV lower. Among the states within 0.1 eV of the edge, that vertical distance falls to about 2.02 eV.", "The magnetic cell is twice as large as the crystal's primitive cell. That folds the bands, so the next band can be the same one, brought from another wavevector.", "With a gap under 0.1 eV the masses are unsure, since a slight error in the levels could close it, or change a light mass greatly.", "A check of the slopes at some points suggests that the interpolation makes the holes about 8% too heavy."]}, "run_times": {"this_property": ["r²SCAN+rVV10 single point with band energies, 7 runs (20 atoms, 200 k-points, spin-polarised): from 2.0 min (bands at 1 k-point) to 6.7 min (bands at 320 k-points) on 16 vCPUs (Intel Xeon), summing to 29 min.", "BoltzTraP2, band interpolation and Boltzmann transport (20 atoms, 4 bands, 619 irreducible k-points): 25 s on 4 vCPUs (Intel Xeon).", "Together these used 7.7 vCPU-hours."]}}